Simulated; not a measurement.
{"formula": "TiPt5Al", "space_group": "P4/mmm", "property": "electric field gradients and quadrupole couplings", "method": {"name": "r²SCAN", "program": "dft", "known_error": "These runs use's own PAW data, which differ from the ground state's."}, "notes": ["The gradients are for atoms at rest. Vzz is the tensor's principal value of largest size. A coupling is the size of eQVzz/h, for the isotope's tabulated quadrupole moment Q (Stone, IAEA, INDC(NDS)-0833, 2021). A site's number counts its element's sites in the structure's order.", "Spin–orbit coupling is left out, which can move the gradients at and beside Pt. In our tests it moved some heavy elements' by next to nothing, and Bi's in Bi₂Se₃ by over half."], "caution": "Some of these results are doubtful; see the notes after them.", "structure": {"cell": {"a": 3.938, "c": 7.023}, "sites": [["Ti", "1a", 0, 0, 0], ["Pt", "1c", 0.5, 0.5, 0], ["Pt", "4i", 0, 0.5, 0.2767], ["Al", "1d", 0.5, 0.5, 0.5]], "relaxed_in": "r²SCAN", "starting_structure": "a calculated one from the Alexandria database"}, "values": {"sites": {"Ti": {"Vzz_1e21_V_per_m2": -1.12, "asymmetry": 0.0, "isotope": "49Ti", "quadrupole_coupling_size_MHz": 6.7, "highest_NQR_line_MHz": 1.44}, "Pt1": {"Vzz_1e21_V_per_m2": -14.4, "asymmetry": 0.0, "Vzz_axis": "along c"}, "Pt2": {"Vzz_1e21_V_per_m2": -11.3, "asymmetry": 0.1, "Vzz_axis": "at right angles to c"}, "Al": {"Vzz_1e21_V_per_m2": 0.0}}}, "ground_state": {"method": "r²SCAN", "program": "dft", "energy_above_hull_meV_per_atom": 20, "magnetic_order": "none"}, "notes_on_the_results": {"notes": ["By Löwdin's projections in the DFT code, Pt1's d orbitals hold 9.01 electrons, and dxy + dx²−y² − (dxz + dyz)/2 − dz² is 0.00, with z along the axis of Vzz; Pt2's d orbitals hold 9.00 electrons, and dxy + dx²−y² − (dxz + dyz)/2 − dz² is +0.06, with z along the axis of Vzz. These counts move charge from anions to cations, so they compare only between sites with like neighbours, and to about 0.03 electron. A positive imbalance makes Vzz more positive, but uneven p orbitals, which aren't counted, often outweigh it.", "At Al, Vzz is under 0.005 in size, and is counted as zero.", "The gradient at Pt1 and Pt2 is what is left of large parts that cancel.", "At Ti, a coarser mesh of k-points may change the gradient by up to a quarter, or by 0.04 × 10²¹ V/m² where it is small.", "We haven't compared a gradient at Pt1 and Pt2 with measurement, so the known error doesn't cover it."]}, "run_times": {"this_property": ["r²SCAN single point with electric field gradients (7 atoms, 3,600 k-points): 71 s on 4 vCPUs (Intel Xeon).", "r²SCAN single point with electric field gradients on a coarser k-mesh as a check (7 atoms, 1,690 k-points): 34 s on 4 vCPUs (Intel Xeon).", "r²SCAN single point (7 atoms, 810 k-points): 19 s on 4 vCPUs (AMD EPYC).", "Together these used 8.3 vCPU-minutes."]}}